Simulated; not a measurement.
{"formula": "Y5Al2", "space_group": "Ibam", "property": "magnetic moments under pressure", "method": {"name": "r²SCAN, from cells of slightly less and more volume with the shape and atoms relaxed, at 0 K", "program": "dft", "known_error": "In our tests of r²SCAN on three strongly magnetic metals, the net moment's fall with pressure was within 12% of the measured one in two of them, but three times too small in YFe₂, and in 29 crystals whose d ln m/d ln V was 1 or more, another meta-GGA found no magnetic order in half, and typically differed by a factor of two in the rest."}, "caution": "Some of these results are doubtful; see the notes after them.", "values": {"log_moment_slope_with_log_volume": 2.94, "hydrostatic_bulk_modulus_GPa": 48.3}, "structure": {"cell": {"a": 7.95, "b": 14.982, "c": 6.611}, "sites": [["Y", "4a", 0, 0, 0.25], ["Y", "8g", 0, 0.2326, 0.25], ["Y", "8j", 0.1547, 0.4153, 0], ["Al", "8j", 0.2287, 0.6253, 0]], "relaxed_in": "r²SCAN", "starting_structure": "a calculated one from the Alexandria database"}, "ground_state": {"method": "r²SCAN", "program": "dft", "energy_above_hull_meV_per_atom": 69, "magnetic_order": "antiferromagnetic"}, "notes_on_the_results": {"notes": ["With 2% less and more volume (steps of 0.02 in ln V), and the shape and atoms relaxed, in the same magnetic order, the pressure changes by +0.99 and −0.95 GPa, which is a bulk modulus of 48.3 GPa. Each 1% of volume changes a by 0.14%, b by 0.57% and c by 0.29%.", "The integral of the spin density's size, which is 0.34 μB per atom, changes by −6.24% when squeezed and by +5.54% when stretched, so d ln m/d ln V is 2.94.", "Its elastic constants didn't settle whether the structure is mechanically stable, and these results are for it with its symmetry kept.", "The remaining notes are on the crystal's structure and ground state.", "DFT often gives a metal weak moments that the real one lacks, so this one's may not be real."]}, "run_times": {"this_property": ["r²SCAN relaxation in a fixed cell, 8 runs (28 atoms, 120 k-points, spin-polarised): from 54 s (2 steps) to 5.1 min (4 steps) on 16 vCPUs, summing to 25 min."]}}